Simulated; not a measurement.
{"formula": "Lu2Si2O7", "space_group": "C2/m", "property": "core-level shift in X-ray photoemission", "of": {"line": "Lu 4d", "reference": "lutetium, in space group 194"}, "method": {"name": "r²SCAN without spin–orbit coupling, with a core electron taken out of one atom in a supercell of 55 atoms, and the valence electrons relaxed (ΔSCF). Our own script subtracts the reference crystal's result", "program": "VASP 6.6.1, with our DFT code and pydefect 0.10.1 for a charged supercell's images", "known_error": "We have set no line of Lu against a measurement, and it may miss by more than other elements' did. In our tests on 16 lines of oxides with a gap, 11 shifts were 0.4 to 1.5 eV above the measured ones, by 1.1 on average, and the others, which were Ti's and those of the narrow-gap Bi₂O₂Se, were up to 0.8 below them."}, "notes": ["The hole leaves the supercell charged. The screening part includes a correction of +0.75 eV for its periodic images, with the electrons' permittivity of 3.0 to 3.2 that our DFT code gives in r²SCAN.", "Counted from the valence band's top, as the known error's measurements of such crystals are too, a shift tells as much of that top as of the atom's charge. Counted from the Fermi level, as most spectra are, the line would lie higher by up to that top's real distance from the conduction band. The top is r²SCAN's, whose error differs between kinds of state, so a small shift between two crystals with unlike tops may be the functional's.", "The f states of Lu are treated as ordinary bands, without spin–orbit coupling or a correction for their correlation. If they lie at the valence band's top, the energy, which is counted from there, is less sure than usual.", "A positive shift is a higher binding energy than the reference's. The initial-state part is from the level's depth in the ground state, and the screening part is positive where the hole is screened less well than in the reference. Satellites, vibrations and surfaces are left out.", "The level's depth is from the crystal's own cell, and the screening part from two runs of the supercell with the same settings, with the hole and without. There the hole's atom is a species of its own, and the others may have softer PAW files.", "The reference was calculated at its structure as relaxed in r²SCAN.", "The remaining notes are on the crystal's structure and ground state.", "The gap in r²SCAN is typically 20 to 30% too narrow, by our tests."], "values": {"binding_energy_shift_eV": -1.19, "initial_state_part_eV": -3.68, "screening_part_eV": 2.49, "counted_from": "the valence band's top", "reference_counted_from": "the Fermi level"}, "structure": {"cell": {"a": 6.758, "b": 8.831, "c": 4.727, "beta": 102.09}, "sites": [["Lu", "4g", 0, 0.3076, 0], ["Si", "4i", 0.22, 0, 0.4113], ["O", "2c", 0, 0, 0.5], ["O", "4i", 0.3846, 0, 0.7153], ["O", "8j", 0.2362, 0.1515, 0.2197]], "relaxed_in": "r²SCAN", "starting_structure": "a measured one from the Crystallography Open Database"}, "ground_state": {"method": "r²SCAN", "program": "our DFT code", "energy_above_hull_meV_per_atom": 0, "magnetic_order": "none"}, "notes_on_the_results": {"notes": ["Only the shift is given, since we have no measured line of the reference to set a scale."]}, "run_times": {"this_property": ["Our DFT code, r²SCAN DFPT permittivity and Born charges with their ground state (11 atoms, 75 k-points, 75-point k-mesh for the density and further k-points of its own for the field's response): 10 s on 16 vCPUs (AMD EPYC).", "pydefect, image-charge correction: 2 s on 4 vCPUs (Intel Xeon).", "Its runs, timed or not, include those on its reference."]}}